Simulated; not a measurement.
{"formula": "Ir2Cu2Zn3", "space_group": "P-1", "property": "optical response and colour of a metal", "method": {"name": "r²SCAN", "program": "dft", "known_error": "In our tests on 21 metals, its reflectance near 633 nm missed the measured one by 4 percentage points in the median, but by 19 to 28 in copper, TiN and AuAl₂, and in an earlier test by 38 in VN."}, "notes": ["The spectrum is that of independent particles, without local fields or spin–orbit coupling. The free electrons' damping isn't calculated, but taken as 0.1 eV. The transitions between bands are smeared by 0.1 eV, and their lifetimes, which would smooth peaks and dips, are left out.", "A reflectance is a flat surface's at normal incidence, and the colour is that of its mirror reflection in daylight. They and ε are means over polarisations. The film is free-standing and has that mean ε, and the sunlight is AM1.5G. The sphere is far smaller than the wavelength, and a value for a range is a mean over photon energy.", "r²SCAN puts the filled d bands of Cu too high, so any transitions from them begin too low, in a true metal by some tenths of an eV.", "The lowest plasmon is taken as the first energy at which ε₁ rises through zero with an ε₂ under 2, or under 5 if that zero is sharp. The strongest peak of energy loss can lie far higher. Over 8 eV ε₁ often grazes zero, so the plasmon can be many eV wide, and another zero could have counted. Its energy hasn't been tested against measurement."], "structure": {"cell": {"a": 4.479, "b": 4.636, "c": 4.663, "alpha": 98.44, "beta": 99.16, "gamma": 100.34}, "sites": [["Ir", "2i", 0.416, 0.8662, 0.7152], ["Cu", "2i", 0.2807, 0.5702, 0.1435], ["Zn", "1a", 0, 0, 0], ["Zn", "2i", 0.1602, 0.3054, 0.5782]], "relaxed_in": "r²SCAN", "starting_structure": "a calculated one from the Alexandria database"}, "values": {"unscreened_plasma_energy_of_free_electrons_eV": 4.53, "least_unscreened_plasma_energy_over_polarisations_eV": 3.84, "polarisation_of_plasmon_and_onset": "in the direction in which the crystal conducts best", "lowest_plasmon_eV": 16.31, "interband_onset_eV": null, "reflectance_percent": {"450 nm": 55, "550 nm": 55, "633 nm": 57, "650 nm": 57}, "permittivity_at_633_nm": {"ε1": -3.6, "ε2": 20}, "interband_ε2": {"0.5 eV": 84, "0.75 eV": 53, "1 eV": 38, "1.25 eV": 29, "1.5 eV": 25, "2 eV": 19, "3 eV": 14, "5 eV": 8.0}, "plasmonic_quality_−ε1/ε2_at_633_nm": 0.18, "colour_CIELAB": {"L*": 79, "a*": 0, "b*": 0, "C*": 0}, "sunlight_absorbed_by_an_opaque_piece_percent": 38, "daylight_through_a_10_nm_film_percent": 24, "width_of_hyperbolic_range_eV": 0.0, "absorption_of_a_small_sphere_in_water_um2_per_um3": {"400 to 700 nm": 15, "700 to 1350 nm": 5.1}, "mean_interband_ε2_from_800_to_2500_nm": 43}, "ground_state": {"method": "r²SCAN", "program": "dft", "energy_above_hull_meV_per_atom": 89, "magnetic_order": "none"}, "notes_on_the_results": {"notes": ["The free electrons' plasma energy is 4.53 eV (5.0 at 26° from a, 4.7 at 14° from b and 3.8 at 9° from c). The plasmon is given for light polarised in the direction in which the crystal conducts best. With the transitions between bands, the lowest plasmon lies at 16.31 eV, where that polarisation's ε₁ rises through zero and ε₂, with the free electrons' part, is 1.4.", "For light polarised in the direction in which the crystal conducts best, the ε₂ of the transitions between bands is already over 1 at 0.3 eV, the lowest energy that is looked at, so no onset is given. A clear window, in which it stays under 1 just above the plasmon, is looked for only where the plasmon lies under 5 eV.", "At 633 nm, by axis, ε is −7.8 + 22i at 28° from b, −5.6 + 22i at 41° from a and 2.5 + 16i at 8° from c. Depending on the polarisation, the reflectance runs from 47 to 62%, a contrast of 15 points.", "The absorption of a small sphere of it in water has no strong, clear peak between 0.5 and 5 eV, but rises to 55 μm² per μm³ by 5 eV. The sphere's plasmon needs ε₁ near −3.5 and a small ε₂.", "From 1.62 eV to 3.13 eV, ε₁ is negative for one polarisation and positive for another, and that is the widest of several such stretches. But to count as hyperbolic it has to be larger in size than ε₂ in both, and no such range is 0.05 eV wide. Within that stretch it comes nearest at 2.23 eV, where ε is −7.5 + 19i at 39° from a and 6.5 + 16i at 6° from c."]}, "run_times": {"this_property": ["r²SCAN single point with independent-particle optics (7 atoms, 700 k-points, 350-point k-mesh for the optics, 96 bands, k·p interpolation between the k-points): 38 s on 16 vCPUs (AMD EPYC)."]}}